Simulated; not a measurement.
{"formula": "Hf2TiS4", "space_group": "C2/m", "property": "orbital make-up of the electronic states", "method": {"name": "r²SCAN, with Löwdin's projections of the states", "program": "our DFT code", "known_error": "In our tests on 61 crystals, our DFT code and VASP agreed within 0.05 eV on a centre and 1 point on a share nine times in ten, but another choice of orbitals often changes a share by 10 to 60% of itself, and typically moves a centre by 0.1 eV, or by 0.3 for an early metal's d and 0.7 for a metal's p."}, "notes": ["Our DFT code projects the states on free atoms' orbitals, made orthogonal by Löwdin's method, and our own script averages over energy, so counts and shares are approximate.", "A shell's centre is the mean energy of the middle 80% of its filled states, over all its element's atoms, and its marks are the means around their 10% and 90% points. Its count includes its share of the bonds, so a formally empty shell has one too.", "Energies are from the Fermi level, and states are counted down to −17 eV. A shell may have gaps between its marks, so its centre is a mean and needn't be a level. Weight in a distant band can pull a mark far out, and the centre too.", "Densities of states are of both spins, and are converged to about 5%, except beside narrow peaks and in dips. Those at the Fermi level are averaged over about 0.1 eV, so beside a steep edge they take in its tail.", "The rest of the states lies in shells that aren't named, such as most elements' outer s, or in no orbital, as between the atoms. Most metals' empty p shells aren't projected on, so their neighbours' counts and shares take in part of that weight.", "These states are calculated without spin–orbit coupling, which would split Hf 5d.", "The remaining notes are on the crystal's structure and ground state.", "Without a U, r²SCAN can turn an insulating sulfide or selenide with moments into a metal, as r²SCAN did GaV₄S₈ in our tests, though most such metals had no gap in HSE06 either.", "r²SCAN can give a metal moments that are too large, or that the real one lacks, and can choose the wrong order."], "values": {"filled_shells": {"Hf 5d": {"electrons_per_atom": 3.0, "centre_eV": null, "lower_mark_eV": null, "upper_mark_eV": -0.4}, "Ti 3d": {"electrons_per_atom": 2.9, "centre_eV": -2.13, "lower_mark_eV": -7.1, "upper_mark_eV": -0.1}, "S 3p": {"electrons_per_atom": 4.6, "centre_eV": -4.8, "lower_mark_eV": -6.6, "upper_mark_eV": -3.2}}, "states_at_the_fermi_level_per_eV_per_atom": 0.35, "mean_states_per_eV_per_atom_in_ranges_from_the_fermi_level": {"−1.5 to 0 eV": 0.38, "−0.3 to 0 eV": 0.73, "0 to 0.3 eV": 0.37, "0 to 1.5 eV": 0.56}, "shares_at_the_fermi_level_percent": {"Ti 3d": 45, "Hf 5d": 39, "S 3p": 10, "the rest": 6}, "states_at_the_fermi_level_per_eV_per_atom_of_its_element": {"Hf 5d": 0.48, "Ti 3d": 1.12, "S 3p": 0.06}}, "structure": {"cell": {"a": 13.765, "b": 3.487, "c": 6.192, "beta": 116.9}, "sites": [["Hf", "4i", 0.2561, 0, 0.2439], ["Ti", "2a", 0, 0, 0], ["S", "4i", 0.1195, 0, 0.7947], ["S", "4i", 0.3739, 0, 0.7115]], "relaxed_in": "r²SCAN", "starting_structure": "a calculated one from the Alexandria database"}, "ground_state": {"method": "r²SCAN", "program": "our DFT code", "energy_above_hull_meV_per_atom": 55, "magnetic_order": "antiferromagnetic"}, "notes_on_the_results": {"notes": ["Part of Hf 5d lies far down, among the s bands, which pull its lower mark down to −11.8 eV, and can pull its centre too, which comes out at −4.28 eV, so neither is given as a value.", "Within 1.5 eV of the Fermi level the density of states, per eV and atom and averaged over about 0.1 eV, is highest (0.86) at −0.25 eV. It stays above half of that from −0.47 to −0.03 eV. Unaveraged, it is under 0.002, as in a gap or a very light band, from about −2.07 to −1.47 eV."]}, "run_times": {"this_property": ["Our DFT code, r²SCAN single point with density of states (14 atoms, 11×11×11 k-mesh, 20×20×20 k-mesh for the density of states, spin-polarised): 6.8 min on 16 vCPUs (AMD EPYC)."]}}